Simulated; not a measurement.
{"material": "amorphous As₄₀Sb₁₅Te₄₅", "family": "chalcogenide glasses", "design": {"Ge": 0, "As": 40, "Sb": 15, "Si": 0, "Ga": 0, "chalcogens": {"Te": 100}}, "nominal_atomic_percent": {"As": 40, "Sb": 15, "Te": 45.0}, "method": "One small cell of this glass, which a learned potential quenched from the melt. r²SCAN-D3 in the DFT code relaxed the atoms without spin, in a cell whose volume the potential had set, and HSE06 was run on the result. A gap lies between a cell's highest filled and lowest empty levels at Γ. The gap without tail states leaves about four orbitals per hundred atoms out of each band. The formation energy is from the elements' crystals, with no correction. The quench is many orders of magnitude faster than any real melt's, and the glass has no hydrogen or pores, so a deposited film may be denser or lighter. This composition may crystallise or unmix when it is really melted. In tests r²SCAN-D3 lowered the potential's resting cells by 20 to 75 meV/atom, so the potential's structures are approximate. No glass with Sb and without Ge was compared with measurements. In such selenides this potential has given Sb four Se at 2.72 Å, where measured Ge–Ga–Sb–Se glasses have three at 2.58 Å, so this network may be its artefact.", "check_against_measurements": "None of these values has been checked against measurements.", "atoms_in_the_cell": {"As": 32, "Sb": 12, "Te": 36}, "shows_crystalline_order": false, "formation_energy_ev_per_atom": 0.079, "r2scan_gap_ev": 0.448, "r2scan_gap_without_tail_states_ev": 0.937, "hse06_gap_ev": 0.692, "hse06_gap_without_tail_states_ev": 1.231, "relaxation": {"converged": true, "steps": 17, "energy_change_ev": -2.402, "largest_force_left_ev_per_angstrom": 0.039}, "structure_from_the_learned_potential": {"cubic_cell_side_angstrom": 13.637, "positions_angstrom": {"As": [[0.394, 11.453, 5.263], [12.006, 8.755, 8.193], [6.735, 8.658, 5.955], [3.259, 9.837, 3.651], [0.231, 10.868, 1.87], [7.182, 7.4, 13.523], [6.005, 11.305, 0.113], [6.822, 13.504, 0.969], [5.739, 6.222, 2.987], [11.583, 5.656, 13.326], [0.778, 9.434, 3.859], [1.457, 3.188, 9.641], [5.482, 13.462, 7.505], [13.401, 3.014, 11.43], [7.526, 5.348, 5.835], [8.178, 12.362, 2.704], [10.475, 7.946, 6.397], [9.06, 3.448, 5.223], [11.84, 6.683, 9.549], [12.305, 6.497, 5.506], [0.251, 12.931, 3.258], [7.658, 5.573, 1.549], [12.76, 4.821, 7.312], [2.193, 4.952, 5.746], [0.708, 8.936, 11.78], [6.924, 10.245, 2.188], [6.24, 1.219, 4.542], [5.959, 3.929, 7.159], [0.966, 1.587, 13.131], [8.69, 9.157, 0.85], [0.258, 5.171, 12.571], [11.461, 13.486, 3.341]], "Sb": [[5.732, 6.52, 10.854], [11.939, 12.749, 9.383], [3.962, 9.711, 8.795], [8.045, 0.092, 10.6], [0.771, 6.599, 10.348], [10.943, 4.689, 3.737], [4.0, 3.016, 10.635], [8.982, 6.011, 8.072], [2.199, 12.591, 11.043], [9.425, 12.197, 6.317], [4.009, 4.249, 2.373], [10.342, 7.423, 11.659]], "Te": [[3.901, 5.047, 12.547], [9.573, 11.134, 8.935], [4.292, 5.558, 8.445], [10.651, 1.101, 10.937], [10.402, 12.103, 1.336], [11.816, 0.245, 6.81], [7.82, 2.609, 2.967], [0.574, 2.637, 1.887], [1.469, 0.677, 8.904], [9.29, 6.922, 3.119], [3.981, 8.85, 11.453], [11.509, 2.014, 1.777], [0.585, 8.001, 6.93], [8.147, 10.687, 12.337], [6.997, 2.344, 12.122], [10.582, 3.455, 7.846], [3.005, 11.72, 5.499], [4.261, 3.169, 5.138], [2.762, 11.246, 1.303], [1.243, 10.623, 9.058], [6.46, 11.391, 5.866], [7.218, 8.471, 8.57], [0.279, 3.15, 5.614], [4.251, 7.875, 5.755], [12.314, 7.345, 1.54], [3.581, 1.142, 12.813], [13.469, 12.874, 12.738], [7.732, 1.172, 7.941], [11.846, 9.791, 12.042], [5.166, 12.158, 9.773], [4.798, 0.185, 2.625], [1.939, 5.92, 3.298], [4.887, 7.845, 1.099], [1.285, 7.722, 0.515], [10.73, 10.124, 4.775], [8.128, 4.583, 10.917]]}}, "structure_relaxed_by_dft": {"cubic_cell_side_angstrom": 13.637, "positions_angstrom": {"As": [[0.34, 11.336, 5.26], [11.996, 8.834, 8.22], [6.609, 8.672, 6.078], [3.519, 9.979, 4.129], [0.607, 10.871, 1.865], [6.819, 7.332, 13.514], [5.914, 11.471, 13.517], [6.767, 0.001, 0.809], [5.831, 5.672, 2.861], [11.507, 5.808, 13.351], [1.095, 9.395, 3.835], [1.199, 3.095, 9.682], [5.729, 13.35, 7.328], [13.298, 3.244, 11.571], [7.379, 5.165, 6.172], [8.242, 12.378, 2.403], [10.467, 7.979, 6.483], [8.992, 3.421, 5.387], [11.856, 6.741, 9.538], [12.128, 6.522, 5.386], [0.327, 12.888, 3.328], [7.734, 5.452, 1.315], [12.738, 4.96, 7.204], [2.173, 5.143, 5.486], [0.796, 9.169, 11.736], [6.879, 10.335, 1.889], [6.246, 1.267, 4.549], [5.69, 3.655, 7.213], [0.806, 1.941, 13.358], [8.478, 9.085, 0.422], [0.221, 5.403, 12.649], [11.528, 13.132, 3.248]], "Sb": [[5.679, 6.612, 10.795], [12.172, 12.685, 9.451], [4.201, 9.927, 8.881], [8.333, 13.549, 10.417], [0.731, 6.777, 10.414], [10.692, 4.89, 3.83], [3.793, 3.022, 10.458], [8.9, 5.662, 8.357], [2.222, 12.449, 11.949], [9.756, 12.34, 6.22], [4.166, 3.721, 2.213], [10.432, 7.595, 11.622]], "Te": [[3.87, 4.965, 12.475], [9.643, 11.161, 8.784], [4.079, 5.363, 8.372], [10.816, 1.03, 10.917], [10.484, 11.848, 1.189], [12.186, 0.091, 6.839], [7.708, 2.765, 2.984], [0.22, 2.966, 2.204], [1.331, 0.493, 9.333], [9.063, 7.013, 2.992], [3.986, 8.882, 11.492], [11.438, 1.731, 1.862], [0.835, 8.295, 7.208], [7.876, 10.525, 11.942], [7.213, 2.185, 12.037], [10.707, 3.454, 7.887], [2.945, 12.067, 5.591], [4.101, 2.952, 5.096], [3.029, 11.26, 0.898], [1.358, 10.531, 8.838], [6.527, 11.315, 5.677], [7.09, 8.425, 8.625], [0.304, 3.271, 5.538], [4.023, 8.084, 5.94], [12.236, 7.52, 1.543], [3.381, 1.274, 12.86], [13.419, 13.181, 13.212], [7.961, 1.031, 7.837], [11.89, 9.942, 11.899], [5.166, 12.474, 9.762], [4.898, 13.484, 2.741], [2.244, 5.694, 2.94], [4.719, 7.636, 1.435], [1.143, 8.036, 0.546], [10.752, 9.949, 4.751], [8.19, 4.602, 10.969]]}}, "run_times": ["a learned potential's quench at 0.5 K/ps in LAMMPS, 4 melts to a run, 4 runs (400 atoms): 4,221 to 4,522 s each on 4 vCPUs (Intel Xeon).", "a learned potential's quench of 6 small cells in LAMMPS (80 atoms): 293 s on 4 vCPUs (AMD EPYC).", "r²SCAN-D3 relaxation, 6 runs (80 atoms): 220 to 438 s each on 16 vCPUs (AMD EPYC, Intel Xeon).", "r²SCAN-D3 single point, 6 runs (80 atoms): 10 to 31 s each on 16 vCPUs (AMD EPYC, Intel Xeon).", "HSE06 single point, 6 runs (80 atoms): 31 to 46 s each on 16 vCPUs (AMD EPYC, Intel Xeon)."]}